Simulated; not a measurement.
{"formula": "PbZrO3", "space_group": "Amm2", "property": "orbital make-up of the electronic states", "method": {"name": "r²SCAN, with Löwdin's projections of the states", "program": "our DFT code", "known_error": "In our tests on 61 crystals, our DFT code and VASP agreed within 0.05 eV on a centre and 1 point on a share nine times in ten, but another choice of orbitals often changes a share by 10 to 60% of itself, and typically moves a centre by 0.1 eV, or by 0.3 for an early metal's d and 0.7 for a metal's p."}, "notes": ["Our DFT code projects the states on free atoms' orbitals, made orthogonal by Löwdin's method, and our own script averages over energy, so counts and shares are approximate.", "A shell's centre is the mean energy of the middle 80% of its filled states, over all its element's atoms, and its marks are the means around their 10% and 90% points. Its count includes its share of the bonds, so a formally empty shell has one too.", "What a shell has below the lowest energy that is counted, as in the 2s bands of N, O and F, is left out, so its count can be short.", "Energies are from the valence-band top, and states are counted down to −12 eV, or −17 for Pb 6s. A shell may have gaps between its marks, so its centre is a mean and needn't be a level. Weight in a distant band can pull a mark far out, and the centre too.", "The shares of the highest filled and the lowest empty state are means over any states that are degenerate with them. Those within 0.3 eV can differ, since a flatter band nearby can outweigh that state.", "The rest of the states lies in shells that aren't named, such as most elements' outer s, or in no orbital, as between the atoms. Most metals' empty p shells aren't projected on, so their neighbours' counts and shares take in part of that weight.", "These states are calculated without spin–orbit coupling, which would split Pb 6p.", "The remaining notes are on the crystal's structure and ground state.", "A real form can lie above another if it is made at high pressure or temperature. DFT can also misrank two forms, as r²SCAN puts rutile above anatase, and hcp Co above bcc.", "The gap in r²SCAN is typically 20 to 30% too narrow, by our tests.", "With spin–orbit coupling a gap in r²SCAN is usually too narrow, so it needn't be nearer the real one than the gap without."], "caution": "The crystal's structure or ground state is in some doubt; see the notes after the results.", "structure": {"cell": {"a": 4.134, "b": 5.894, "c": 6.024}, "sites": [["Pb", "2a", 0, 0, 0], ["Zr", "2b", 0.5, 0, 0.4408], ["O", "2a", 0, 0, 0.3889], ["O", "4e", 0.5, 0.2342, 0.1517]], "relaxed_in": "r²SCAN", "starting_structure": "a calculated one from the Materials Project"}, "values": {"filled_shells": {"Pb 6s": {"electrons_per_atom": 1.8, "centre_eV": -5.68, "lower_mark_eV": -7.2, "upper_mark_eV": -0.9}, "Pb 6p": {"electrons_per_atom": 0.9, "centre_eV": -2.87, "lower_mark_eV": -4.2, "upper_mark_eV": -1.1}, "Zr 4d": {"electrons_per_atom": 1.8, "centre_eV": -3.24, "lower_mark_eV": -5.3, "upper_mark_eV": -1.5}, "O 2p": {"electrons_per_atom": 4.9, "centre_eV": -2.17, "lower_mark_eV": -4.1, "upper_mark_eV": -0.8}}, "shares_within_0.3_eV_of_the_valence_band_top_percent": {"O 2p": 74, "Pb 6s": 19, "Pb 6p": 5, "Zr 4d": 1, "the rest": 2}, "shares_within_0.3_eV_of_the_conduction_band_bottom_percent": {"Pb 6p": 72, "O 2p": 7, "Zr 4d": 3, "Pb 6s": 1, "the rest": 17}, "shares_of_the_highest_filled_state_percent": {"O 2p": 74, "Pb 6s": 21, "Pb 6p": 5, "the rest": 1}, "shares_of_the_lowest_empty_state_percent": {"Pb 6p": 74, "O 2p": 5, "Zr 4d": 3, "the rest": 18}}, "ground_state": {"method": "r²SCAN", "program": "our DFT code", "energy_above_hull_meV_per_atom": 41, "magnetic_order": "none"}, "notes_on_the_results": {"notes": ["The remaining notes are on the crystal's structure and ground state.", "Another structure of this formula, a measured one (COD 2003071) in space group Pbam, lies 7 meV per atom below the crystal."]}, "run_times": {"this_property": ["Our DFT code, r²SCAN single point with density of states (5 atoms, 6×6×6 k-mesh, 2,366-point k-mesh for the density of states): 17 s on 4 vCPUs (AMD EPYC)."]}}